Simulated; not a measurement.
{"formula": "AgHg2InS4", "space_group": "Cm", "property": "optical response and colour of a metal", "method": {"name": "r²SCAN+rVV10", "program": "dft", "known_error": "In our tests on 21 metals, its reflectance near 633 nm missed the measured one by 4 percentage points in the median, but by 19 to 28 in copper, TiN and AuAl₂, and in an earlier test by 38 in VN."}, "notes": ["The spectrum is that of independent particles, without local fields or spin–orbit coupling. The free electrons' damping isn't calculated, but taken as 0.1 eV. The transitions between bands are smeared by 0.1 eV, and their lifetimes, which would smooth peaks and dips, are left out.", "A reflectance is a flat surface's at normal incidence, and the colour is that of its mirror reflection in daylight. They and ε are means over polarisations. The film is free-standing and has that mean ε, and the sunlight is AM1.5G. The sphere is far smaller than the wavelength, and a value for a range is a mean over photon energy.", "The remaining notes are on the crystal's structure and ground state.", "r²SCAN+rVV10 puts Cu's and Ag's filled d levels too high, so such a compound's gap is typically 0.6 to 1.1 eV too narrow, and can close."], "caution": "Some of these results are doubtful; see the notes after them.", "values": {"unscreened_plasma_energy_of_free_electrons_eV": null, "polarisation_of_plasmon_and_onset": "none, as they are those of the mean ε", "lowest_plasmon_eV": null, "interband_onset_eV": null, "reflectance_percent": {"450 nm": 25, "550 nm": 24, "633 nm": 23, "650 nm": 23}, "permittivity_at_633_nm": {"ε1": 7.6, "ε2": 2.1}, "interband_ε2": {"0.5 eV": 2.1, "0.75 eV": 2.2, "1 eV": 2.2, "1.25 eV": 2.1, "1.5 eV": 2.1, "2 eV": 2.1, "3 eV": 3.9, "5 eV": 5.4}, "colour_CIELAB": {"L*": 56, "a*": -1, "b*": -2, "C*": 3}, "sunlight_absorbed_by_an_opaque_piece_percent": 76, "daylight_through_a_10_nm_film_percent": 70, "width_of_hyperbolic_range_eV": 0.0, "absorption_of_a_small_sphere_in_water_um2_per_um3": {"400 to 700 nm": 5.6, "700 to 1350 nm": 2.4}, "mean_interband_ε2_from_800_to_2500_nm": 2.1}, "structure": {"cell": {"a": 15.122, "b": 4.122, "c": 7.157, "beta": 116.71}, "sites": [["Ag", "2a", 0, 0, 0], ["Hg", "2a", 0.2372, 0, 0.8821], ["Hg", "2a", 0.75, 0, 0.4318], ["In", "2a", 0.4938, 0, 0.464], ["S", "2a", 0.0462, 0, 0.6952], ["S", "2a", 0.3098, 0, 0.2952], ["S", "2a", 0.5638, 0, 0.2175], ["S", "2a", 0.8135, 0, 0.818]], "relaxed_in": "r²SCAN+rVV10", "starting_structure": "a calculated one, made by putting other elements into a structure from the Materials Project or the Crystallography Open Database and relaxing it with the learned potential PET-OMat"}, "ground_state": {"method": "r²SCAN+rVV10", "program": "dft", "energy_above_hull_meV_per_atom": 42, "magnetic_order": "none"}, "notes_on_the_results": {"notes": ["In this method it is a semimetal, whose few free carriers depend on how the Fermi level is smeared. Their plasma energy comes out under 0.1 eV, which is too rough to count as a value, and the plasmon gets none either.", "Up to 8 eV, the mean ε₂ of the transitions between bands has local peaks of 6.0 at 4.2 eV and 6.9 at 6.8 eV. It is already over 1 at 0.3 eV, the lowest energy that is looked at, so no onset is given.", "The absorption of a small sphere of it in water has no strong, clear peak between 0.5 and 5 eV, but rises to 32 μm² per μm³ by 5 eV. The sphere's plasmon needs ε₁ near −3.5 and a small ε₂.", "From 7.63 eV to 7.98 eV, ε₁ is negative for one polarisation and positive for another. But to count as hyperbolic it has to be larger in size than ε₂ in both, and no such range is 0.05 eV wide. Within that stretch it comes nearest at 7.83 eV, where ε is −0.71 + 6.4i nearly perpendicular to the ab plane and 0.70 + 6.6i at 6° from a."]}, "run_times": {"this_property": ["r²SCAN+rVV10 single point with independent-particle optics (8 atoms, 288 k-points, 56 empty bands): 6.2 min on 16 vCPUs (AMD EPYC)."]}}